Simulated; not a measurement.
{"formula": "C7H5I2O2Re", "space_group": "C2/m", "property": "effective masses", "method": {"name": "r²SCAN+rVV10 without spin–orbit coupling or phonons, as the bare bands' conductivity masses, averaged over each edge's carriers at 300 K", "program": "The DFT code and BoltzTraP2 26.3.1"}, "notes": ["A carrier's mass is the harmonic mean over directions.", "The distance to the next band is the least at one k-point, among the states within 0.1 eV of the edge.", "Spin–orbit coupling on its heavy atoms can change the masses markedly.", "Coordinates of k are in the reciprocal axes of the conventional cell.", "The remaining notes are on the crystal's structure and ground state.", "In a crystal of molecules, the gap in r²SCAN+rVV10 was typically 35 to 45% narrower than by G₀W₀ in our tests."], "structure": {"cell": {"a": 13.172, "b": 9.069, "c": 9.122, "beta": 108.4}, "sites": [["Re", "4i", 0.2331, 0, 0.243], ["H", "4i", 0.4194, 0, 0.1111], ["H", "8j", 0.1009, 0.2594, 0.7297], ["H", "8j", 0.1397, 0.3503, 0.4711], ["C", "4i", 0.405, 0, 0.2212], ["C", "8j", 0.1064, 0.3722, 0.695], ["C", "8j", 0.1279, 0.4204, 0.5599], ["C", "8j", 0.1381, 0.1675, 0.185], ["O", "8j", 0.0867, 0.2724, 0.1568], ["I", "4i", 0.129, 0, 0.4677], ["I", "4i", 0.1839, 0, 0.9226]], "relaxed_in": "r²SCAN+rVV10", "starting_structure": "a measured one from the Crystallography Open Database"}, "values": {"electron_mass_mₑ": 3.3, "electron_masses_by_direction_mₑ": {"at 18° from a": 1.5, "at 18° from the normal to the ab plane": 5.8, "along b": 15}, "electron_density_of_states_mass_mₑ": 6.1, "effective_density_of_conduction_states_at_300_K_per_cm3": 3.8e+20, "conduction_bottom_at": "near k = (0.67, 0, 0.33)", "distance_to_the_next_conduction_band_eV": 0.02, "hole_mass_mₑ": 4.7, "hole_masses_by_direction_mₑ": {"at 13° from c": 2.1, "at 13° from the normal to the bc plane": 11, "along b": 12}, "hole_density_of_states_mass_mₑ": 5.5, "effective_density_of_valence_states_at_300_K_per_cm3": 3.3e+20, "valence_top_at": "zone-boundary point k = (1, 0, 0)", "distance_to_the_next_valence_band_eV": 0.04}, "ground_state": {"method": "r²SCAN+rVV10", "program": "dft", "energy_above_hull_meV_per_atom": 209, "magnetic_order": "none"}, "notes_on_the_results": {"on_the_method": {"known_error": "We have no test on crystals of molecules or on bands as narrow as its electrons' and holes', whose masses depend strongly on the functional, and whose real carriers often hop as small polarons."}}, "run_times": {"this_property": ["r²SCAN+rVV10 single point with band energies, 6 runs (34 atoms, 18 k-points): from 9 s (bands at 1 k-point) to 52 s (bands at 320 k-points) on 16 vCPUs (Intel Xeon), summing to 3.6 min.", "BoltzTraP2, band interpolation and Boltzmann transport (34 atoms, 6 bands, 562 irreducible k-points): 4 s on 4 vCPUs (AMD EPYC).", "Together these used 58 vCPU-minutes."]}}